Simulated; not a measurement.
{"formula": "InSBr", "space_group": "P2_1/c", "property": "electric field gradients and quadrupole couplings", "method": {"name": "r²SCAN+rVV10", "program": "dft", "known_error": "In our tests on 74 crystals, 83 quadrupole couplings of various elements lay typically 10% from the measured ones, and within 25% four times in five, though small ones can be far off."}, "notes": ["The gradients are for atoms at rest. Vzz is the tensor's principal value of largest size. A coupling is the size of eQVzz/h, for the isotope's tabulated quadrupole moment Q (Stone, IAEA, INDC(NDS)-0833, 2021).", "Spin–orbit coupling is left out, which can move the gradients at and beside In. In our tests it moved some heavy elements' by next to nothing, and Bi's in Bi₂Se₃ by over half.", "The remaining notes are on the crystal's structure and ground state.", "The gap in r²SCAN+rVV10 is typically 20 to 30% too narrow, by our tests."], "structure": {"cell": {"a": 6.786, "b": 7.463, "c": 6.84, "beta": 112.97}, "sites": [["In", "4e", 0.0266, 0.1279, 0.2267], ["S", "4e", 0.2193, 0.1236, 0.971], ["Br", "4e", 0.2707, 0.6218, 0.026]], "relaxed_in": "r²SCAN+rVV10", "starting_structure": "a calculated one from the Open Quantum Materials Database"}, "values": {"sites": {"In": {"Vzz_1e21_V_per_m2": -16.0, "asymmetry": 0.56, "isotope": "115In", "quadrupole_coupling_size_MHz": 299, "highest_NQR_line_MHz": 48.5}, "S": {"Vzz_1e21_V_per_m2": -6.19, "asymmetry": 0.48, "isotope": "33S", "quadrupole_coupling_size_MHz": 10.4, "highest_NQR_line_MHz": 5.39}, "Br": {"Vzz_1e21_V_per_m2": -8.47, "asymmetry": 0.59, "Vzz_axis": "at 85° to its shortest bond (to In)", "isotope": "79Br", "quadrupole_coupling_size_MHz": 63.2, "highest_NQR_line_MHz": 33.4}}}, "ground_state": {"method": "r²SCAN+rVV10", "program": "dft", "energy_above_hull_meV_per_atom": 0, "magnetic_order": "none"}, "notes_on_the_results": {"notes": ["By Löwdin's projections, Br's p orbital along the axis of Vzz holds 1.83 electrons, and the two across it 1.74 each on average. These counts move charge from anions to cations, so they compare only between sites with like neighbours, and to about 0.03 electron. In our tests an imbalance of under 0.2 electron followed the gradient poorly."]}, "run_times": {"this_property": ["r²SCAN+rVV10 single point with electric field gradients (12 atoms, 120 k-points): 6 s on 16 vCPUs (Intel Xeon).", "r²SCAN+rVV10 single point (12 atoms, 120 k-points): 13 s on 16 vCPUs (Intel Xeon).", "Together these used 5.1 vCPU-minutes."]}}